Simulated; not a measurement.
{"material": "amorphous SiO₂/largely crystalline HfO₂ with an oxide layer of 50% Mo and 50% Pm", "family": "dipole layers between amorphous silica and largely crystalline hafnia", "design": {"dopant": "Mo", "codopant": "Pm", "share": 50}, "added_cations_1e14_per_cm2": {"Mo": 3.63, "Pm": 3.63}, "method": "Learned potentials made this structure. NEP89 quenched the two films, and PET-MAD relaxed them, and then, with every mass set to 25 u, melted the middle of the stack at 5000 K, held it at 3200 K for 4.5 ps, cooled it to 1400 K in 9 ps and then to 100 K, and relaxed it. r²SCAN in our DFT code at 500 eV (PAW, Γ point, dipole correction) then relaxed it for up to 12 steps, towards 0.12 eV/Å. Atoms tagged 0 stayed where the potentials put them, and those tagged 2 moved as one body. The undoped stacks' and crystalline oxides' values were calculated beforehand in our DFT code, with the same PAW files. A threshold shift is the vacuum step of a blank, which is the same stack with a layer of HfO₂, less this stack's. The learned potential is poor for open 4f shells, so it melted La in place of Pm, and only the DFT relaxation tells the two apart. There Pm is trivalent, with its 4f electrons held in the core, so their levels are left out of the gap.", "check_against_measurements": "This method missed its check: for six elements, differences between mean shifts were 0.32 V off, where 0.25 was allowed and predicting no change gives 0.44. That supports a large change's direction, and not its size. The other quantities are unchecked. No measured shift was compared for Mo. No measured shift was compared for Pm.", "limits": "There is no silicon channel, gate metal or fixed charge, and the layer was put at the interface by hand. The potentials have no explicit long-range electrostatics. PET-MAD's energies favour large dipoles more than r²SCAN's do, so it probably exaggerates differences between layers. The slab's free faces can set its gap. The melt's height is fixed by an assumed volume for each oxide, which the added thickness mostly repeats.", "note": "This is one small glass. Its step scatters from glass to glass by 0.6 to 1.2 V, depending on the layer, so only the mean of many is a prediction. A state's shares are as our DFT code divides it among the atoms, and another division would give other shares.", "caution": "Some of these results are doubtful; see the notes after them.", "zero_of_the_shifts": "The blank only adds HfO₂ to HfO₂, which should shift nothing, yet its vacuum step lies 0.26 ± 0.05 V from that of the stack with no layer, for an unknown cause. So the zero of these shifts is unsure by about that much, and those from the blank were mostly more negative than the measured ones.", "threshold_shift_of_all_cells_V": {"mean": -0.366, "standard_error": 0.074, "cells": 124, "mean_from_the_stack_with_no_layer": -0.095}, "r2SCAN": {"vacuum_step_hafnia_less_silica_eV": -1.49, "slab_gap_eV": 3.017, "highest_filled_state_shares": {"O": 0.96, "Si": 0.0, "Hf": 0.04, "Mo": 0.0, "Pm": 0.0}, "lowest_empty_state_shares": {"O": 0.39, "Si": 0.01, "Hf": 0.05, "Mo": 0.55, "Pm": 0.0}, "threshold_shift_V": 0.199, "largest_force_left_eV_per_angstrom": 0.111, "dopants": {"Mo": {"effective_coordination_number": 4.01, "oxygen_bond_angstrom": 1.781, "share_of_its_oxygens_on_Si": 0.06, "share_of_its_oxygens_on_Hf": 0.47}, "Pm": {"effective_coordination_number": 6.19, "oxygen_bond_angstrom": 2.38, "share_of_its_oxygens_on_Si": 0.0, "share_of_its_oxygens_on_Hf": 0.71}}, "Si_O_Si_bridges": 45, "oxygens_on_one_Si": 6, "O_O_bonds": 0}, "structure_from_the_learned_potentials": {"cell_angstrom": [10.5, 10.5, 30.0], "elements": "O Si O Si O O O Si Si Si Si O O O O O O O Si O O O O O O O O Si Si O O O Si Si Si Si O O O O O Si O Si Si O O Si O O O Si Si Si O O Si O O O O O O O O O O Si Si O O Si O O O Hf Hf O O O O Hf Hf O O Hf O O O Hf Hf O Hf O O O O O O Hf Hf Hf O Hf Hf O O O O O O O O O Hf Hf Hf O O O O Hf Hf O O O Hf O O Hf O Hf Hf O Hf O O O O Hf O O O O Mo Pm O Pm O O O O Pm O O O Mo Mo O Mo O O O O O O Pm O O O", "tags": "00011100100010000111001100100010110000110000111000011111110011111011111012211122112222122111112111222211121111111112222122222211112121212212222211111111111111111111111111", "positions_angstrom": [[5.39, 8.342, 5.699], [2.246, 3.444, 5.783], [2.34, 6.485, 7.767], [3.54, 8.775, 10.713], [9.159, 5.354, 10.546], [7.136, 1.671, 12.337], [1.194, 2.421, 5.066], [0.856, 8.887, 6.282], [7.784, 4.805, 9.888], [4.861, 2.137, 6.398], [2.404, 6.354, 6.138], [0.125, 1.775, 7.391], [9.658, 9.611, 10.098], [1.341, 10.381, 5.844], [5.27, 7.155, 8.015], [6.27, 3.005, 6.41], [5.158, 4.375, 8.258], [3.047, 3.917, 9.603], [2.012, 0.718, 10.738], [4.088, 5.903, 11.014], [3.773, 2.955, 5.491], [7.704, 4.504, 8.293], [9.574, 1.653, 11.333], [3.36, 3.875, 12.219], [3.962, 6.274, 5.769], [1.108, 8.76, 7.879], [2.44, 7.788, 10.055], [6.443, 4.4, 7.262], [5.823, 9.786, 6.313], [7.312, 9.922, 5.724], [7.695, 3.313, 10.481], [1.628, 7.661, 5.543], [5.608, 5.827, 11.654], [4.912, 3.111, 12.103], [0.986, 2.712, 8.371], [5.941, 8.342, 8.87], [6.418, 5.698, 6.27], [5.719, 9.681, 7.942], [5.89, 9.971, 12.468], [8.64, 10.02, 12.424], [4.353, 1.982, 7.949], [0.433, 1.247, 5.887], [5.031, 0.62, 5.839], [8.786, 10.09, 6.277], [9.839, 0.016, 11.433], [5.061, 8.457, 10.215], [3.458, 8.657, 12.313], [1.553, 7.498, 8.781], [9.752, 8.802, 6.014], [9.444, 0.815, 5.425], [1.853, 4.984, 5.448], [2.904, 4.8, 10.952], [0.136, 5.251, 9.93], [7.194, 0.108, 11.883], [0.912, 10.358, 11.615], [2.655, 1.512, 11.95], [8.317, 2.595, 11.75], [3.131, 10.232, 10.132], [0.121, 3.906, 9.018], [8.699, 10.322, 7.892], [7.271, 0.062, 10.243], [6.638, 5.832, 10.395], [5.882, 4.37, 12.35], [7.539, 8.238, 9.107], [1.479, 1.685, 9.554], [2.088, 3.343, 7.382], [0.243, 6.659, 9.172], [8.28, 9.681, 9.289], [4.407, 3.176, 9.073], [5.015, 2.648, 10.521], [5.781, 6.92, 12.787], [5.295, 6.881, 6.413], [5.881, 5.48, 19.342], [7.788, 0.5, 24.93], [7.46, 9.25, 23.117], [4.538, 5.954, 20.736], [9.845, 2.187, 20.847], [3.644, 7.772, 20.386], [10.229, 0.505, 24.88], [4.932, 9.256, 22.921], [6.346, 0.415, 16.653], [2.139, 4.093, 19.638], [1.098, 4.0, 23.406], [2.537, 3.999, 24.932], [4.979, 7.504, 24.879], [8.934, 5.75, 24.506], [8.805, 4.102, 20.877], [7.788, 4.0, 24.934], [2.211, 2.25, 23.118], [9.914, 3.823, 17.976], [10.318, 9.133, 20.793], [1.406, 8.842, 16.287], [7.15, 3.899, 19.584], [6.074, 0.586, 21.259], [2.538, 0.499, 24.932], [9.054, 7.584, 20.269], [0.838, 7.396, 21.344], [9.036, 0.314, 20.524], [7.46, 2.251, 23.119], [3.683, 5.749, 24.507], [3.684, 9.248, 24.506], [6.348, 4.001, 23.407], [5.675, 7.613, 16.97], [10.049, 5.82, 20.845], [1.916, 0.713, 19.342], [2.21, 9.25, 23.118], [3.214, 2.39, 19.119], [6.048, 7.475, 21.26], [8.65, 2.507, 18.917], [0.893, 4.115, 21.321], [1.578, 3.983, 17.321], [6.151, 3.76, 21.312], [3.627, 4.075, 21.022], [0.52, 0.824, 17.504], [4.688, 2.204, 20.774], [1.097, 0.5, 23.406], [8.934, 2.25, 24.508], [10.229, 4.005, 24.876], [10.183, 2.257, 22.922], [8.338, 5.029, 18.265], [7.789, 7.5, 24.931], [1.098, 7.5, 23.404], [8.934, 9.25, 24.506], [2.538, 7.498, 24.93], [10.182, 9.259, 22.92], [10.182, 5.759, 22.921], [4.909, 9.305, 20.839], [5.912, 2.318, 19.079], [5.832, 9.292, 19.107], [2.74, 2.333, 13.674], [2.21, 5.749, 23.117], [5.036, 8.609, 13.496], [6.348, 7.5, 23.406], [0.888, 0.646, 21.242], [6.347, 0.499, 23.405], [0.629, 2.526, 19.331], [7.461, 5.749, 23.12], [10.229, 7.505, 24.877], [3.557, 0.374, 20.619], [3.683, 2.249, 24.508], [4.933, 2.256, 22.923], [4.978, 4.004, 24.879], [4.979, 0.502, 24.878], [4.932, 5.759, 22.922], [9.914, 3.915, 14.287], [4.409, 1.516, 16.975], [8.672, 3.659, 12.956], [2.876, 8.014, 18.122], [0.728, 2.918, 13.696], [0.36, 5.273, 19.095], [2.79, 4.108, 14.828], [10.457, 0.212, 14.843], [7.464, 0.415, 18.82], [3.025, 6.488, 16.249], [7.906, 8.997, 17.299], [1.34, 5.191, 11.049], [1.153, 0.05, 16.028], [6.4, 9.047, 16.177], [4.668, 9.382, 15.326], [2.997, 4.76, 16.449], [7.02, 8.584, 14.624], [10.39, 5.521, 14.325], [2.588, 1.116, 15.293], [4.504, 4.019, 16.93], [1.112, 9.296, 19.325], [3.083, 10.427, 17.859], [7.226, 7.268, 18.8], [4.738, 2.229, 13.443], [3.154, 5.676, 18.977], [9.5, 3.455, 15.987]]}, "structure_after_r2SCAN": {"cell_angstrom": [10.5, 10.5, 30.0], "elements": "O Si O Si O O O Si Si Si Si O O O O O O O Si O O O O O O O O Si Si O O O Si Si Si Si O O O O O Si O Si Si O O Si O O O Si Si Si O O Si O O O O O O O O O O Si Si O O Si O O O Hf Hf O O O O Hf Hf O O Hf O O O Hf Hf O Hf O O O O O O Hf Hf Hf O Hf Hf O O O O O O O O O Hf Hf Hf O O O O Hf Hf O O O Hf O O Hf O Hf Hf O Hf O O O O Hf O O O O Mo Pm O Pm O O O O Pm O O O Mo Mo O Mo O O O O O O Pm O O O", "tags": "00011100100010000111001100100010110000110000111000011111110011111011111012211122112222122111112111222211121111111112222122222211112121212212222211111111111111111111111111", "positions_angstrom": [[5.39, 8.342, 5.699], [2.246, 3.444, 5.783], [2.34, 6.485, 7.767], [3.587, 8.778, 10.737], [9.163, 5.346, 10.548], [7.269, 1.598, 12.373], [1.194, 2.421, 5.066], [0.856, 8.887, 6.282], [7.802, 4.759, 9.898], [4.861, 2.137, 6.398], [2.404, 6.354, 6.138], [0.125, 1.775, 7.391], [9.684, 9.524, 10.061], [1.341, 10.381, 5.844], [5.27, 7.155, 8.015], [6.27, 3.005, 6.41], [5.158, 4.375, 8.258], [3.058, 3.897, 9.621], [2.059, 0.704, 10.721], [4.088, 5.856, 11.064], [3.773, 2.955, 5.491], [7.704, 4.504, 8.293], [9.661, 1.573, 11.286], [3.369, 3.796, 12.239], [3.962, 6.274, 5.769], [1.108, 8.76, 7.879], [2.47, 7.826, 10.039], [6.443, 4.4, 7.262], [5.823, 9.786, 6.313], [7.312, 9.922, 5.724], [7.772, 3.26, 10.491], [1.628, 7.661, 5.543], [5.618, 5.76, 11.671], [4.915, 3.064, 12.079], [0.986, 2.712, 8.371], [5.941, 8.342, 8.87], [6.418, 5.698, 6.27], [5.719, 9.681, 7.942], [6.072, 9.865, 12.631], [8.772, 9.946, 12.43], [4.353, 1.982, 7.949], [0.433, 1.247, 5.887], [5.031, 0.62, 5.839], [8.786, 10.09, 6.277], [9.924, -0.069, 11.385], [5.104, 8.438, 10.237], [3.559, 8.652, 12.343], [1.553, 7.498, 8.781], [9.752, 8.802, 6.014], [9.444, 0.815, 5.425], [1.853, 4.984, 5.448], [2.909, 4.747, 10.992], [0.146, 5.239, 9.952], [7.312, 0.03, 11.945], [0.992, 10.237, 11.512], [2.587, 1.477, 12.0], [8.422, 2.526, 11.745], [3.24, 10.26, 10.163], [0.121, 3.906, 9.018], [8.699, 10.322, 7.892], [7.316, -0.018, 10.299], [6.635, 5.76, 10.404], [5.894, 4.304, 12.363], [7.542, 8.211, 9.066], [1.522, 1.677, 9.537], [2.088, 3.343, 7.382], [0.263, 6.651, 9.204], [8.296, 9.64, 9.281], [4.413, 3.171, 9.07], [5.04, 2.622, 10.498], [5.817, 6.84, 12.808], [5.295, 6.881, 6.413], [6.0, 5.196, 19.413], [7.918, 0.192, 24.982], [7.59, 8.942, 23.169], [4.638, 5.672, 20.769], [9.976, 1.872, 20.887], [3.791, 7.517, 20.37], [10.359, 0.197, 24.931], [5.061, 8.949, 22.973], [6.433, 0.137, 16.81], [2.268, 3.789, 19.694], [1.228, 3.692, 23.458], [2.667, 3.691, 24.984], [5.108, 7.197, 24.931], [9.064, 5.442, 24.558], [8.95, 3.765, 20.924], [7.918, 3.692, 24.986], [2.341, 1.942, 23.17], [10.01, 3.596, 18.031], [10.456, 8.813, 20.82], [1.694, 8.567, 16.328], [7.272, 3.612, 19.63], [6.213, 0.31, 21.32], [2.668, 0.191, 24.984], [9.169, 7.276, 20.312], [0.952, 7.084, 21.395], [9.176, 0.006, 20.508], [7.59, 1.944, 23.17], [3.812, 5.442, 24.559], [3.813, 8.941, 24.558], [6.478, 3.694, 23.459], [5.59, 7.412, 17.24], [10.161, 5.514, 20.893], [2.043, 0.397, 19.387], [2.34, 8.942, 23.169], [3.341, 2.084, 19.166], [6.168, 7.165, 21.302], [8.746, 2.232, 18.9], [1.033, 3.816, 21.377], [1.703, 3.704, 17.354], [6.305, 3.431, 21.358], [3.767, 3.77, 21.07], [0.753, 0.517, 17.534], [4.823, 1.908, 20.838], [1.227, 0.192, 23.458], [9.064, 1.943, 24.559], [10.359, 3.698, 24.928], [10.313, 1.949, 22.974], [8.473, 4.835, 18.422], [7.919, 7.192, 24.983], [1.228, 7.192, 23.456], [9.063, 8.942, 24.558], [2.668, 7.191, 24.982], [10.312, 8.952, 22.972], [10.311, 5.451, 22.972], [5.023, 9.031, 20.915], [6.031, 2.003, 19.118], [6.062, 9.021, 19.274], [2.851, 2.172, 13.762], [2.34, 5.441, 23.169], [5.118, 8.51, 13.569], [6.477, 7.192, 23.458], [1.017, 0.332, 21.283], [6.477, 0.192, 23.457], [0.747, 2.228, 19.374], [7.59, 5.442, 23.172], [10.359, 7.197, 24.928], [3.688, 0.091, 20.684], [3.813, 1.941, 24.56], [5.063, 1.948, 22.975], [5.108, 3.696, 24.93], [5.109, 0.194, 24.93], [5.061, 5.451, 22.974], [10.05, 3.834, 14.305], [4.563, 1.279, 17.159], [8.838, 3.586, 12.934], [3.072, 7.748, 18.143], [0.82, 2.727, 13.848], [0.508, 4.972, 19.162], [2.923, 3.958, 14.848], [10.881, -0.032, 14.83], [7.55, 0.156, 18.909], [3.179, 6.215, 16.388], [7.949, 8.685, 17.449], [1.346, 5.147, 11.07], [1.498, -0.214, 16.09], [6.414, 8.758, 16.37], [4.731, 9.185, 15.432], [3.129, 4.483, 16.516], [7.02, 8.223, 14.83], [10.648, 5.398, 14.264], [2.892, 0.996, 15.429], [4.617, 3.666, 16.965], [1.285, 8.965, 19.372], [3.273, 10.12, 17.934], [7.284, 7.03, 18.996], [4.808, 2.099, 13.357], [3.268, 5.393, 19.062], [9.572, 3.482, 16.02]]}, "notes_on_the_results": {"known_limit": "Where our DFT code holds a lanthanide's 4f shell in the core, it uses pslibrary's PAW files with an added f projector. That projector was set by agreement with VASP, so a repeat in VASP isn't wholly independent. "}, "run_times": ["melt and quench of 2 cells with the learned potential PET-MAD, 64 runs (170 atoms): 2,472 to 7,018 s each on 4 vCPUs (AMD EPYC, Intel Xeon).", "r²SCAN relaxation in our DFT code, 126 runs (170 atoms): 130 to 1,284 s each on 16 vCPUs (AMD EPYC, Intel Xeon).", "HSE06 single point in our DFT code, 4 runs (170 atoms): 498 to 1,972 s each on 16 vCPUs (AMD EPYC, Intel Xeon)."]}